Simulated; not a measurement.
{"formula": "PrNiGe2", "space_group": "Cmcm", "property": "electric field gradients and quadrupole couplings", "method": {"name": "r²SCAN", "program": "our DFT code", "known_error": "In our tests on 74 crystals, 83 quadrupole couplings of various elements lay typically 10% from the measured ones, and within 25% four times in five, though small ones can be far off."}, "notes": ["The gradients are for atoms at rest. Vzz is the tensor's principal value of largest size. A coupling is the size of eQVzz/h, for the isotope's tabulated quadrupole moment Q (Stone, IAEA, INDC(NDS)-0833, 2021). A site's number counts its element's sites in the structure's order.", "The gradient at Ni is less sure than the known error says. In our repeats of gradients over 0.3 × 10²¹ V/m² that passed our other checks, our DFT code's and VASP's sizes differed by over a quarter at 17 of 48 sites of Ni and 12 of 44 of Ir, against 4% of all others.", "In our tests on five metals of lanthanides with 4f in the core, each relaxed in both codes, our DFT code's and VASP's gradients at atoms other than the lanthanide and Pt differed by up to a quarter, and small ones and their asymmetries by more.", "Any hyperfine field from the 4f moments of Pr is left out.", "The remaining notes are on the crystal's structure and ground state.", "Pr is calculated as trivalent, with its 4f electrons held in the core, so their moment and levels are left out. Its PAW file is pslibrary's, regenerated with an added f projector that was set by agreement with VASP."], "caution": "Some of these results are doubtful; see the notes after them.", "structure": {"cell": {"a": 4.27, "b": 16.732, "c": 4.214}, "sites": [["Pr", "4c", 0, 0.1083, 0.25], ["Ni", "4c", 0, 0.3172, 0.25], ["Ge", "4c", 0, 0.4568, 0.25], ["Ge", "4c", 0, 0.7497, 0.25]], "relaxed_in": "r²SCAN", "starting_structure": "a calculated one from the Materials Project"}, "values": {"sites": {"Pr": {"Vzz_1e21_V_per_m2": null}, "Ni": {"Vzz_1e21_V_per_m2": 1.07, "asymmetry": 0.54, "isotope": "61Ni", "quadrupole_coupling_size_MHz": 4.18, "highest_NQR_line_MHz": 2.19}, "Ge1": {"Vzz_1e21_V_per_m2": 8.27, "asymmetry": 0.2, "Vzz_axis": "along c", "isotope": "73Ge", "quadrupole_coupling_size_MHz": 39.2, "highest_NQR_line_MHz": 6.51}, "Ge2": {"Vzz_1e21_V_per_m2": -9.52, "asymmetry": 0.31, "Vzz_axis": "along b", "isotope": "73Ge", "quadrupole_coupling_size_MHz": 45.1, "highest_NQR_line_MHz": 7.46}}}, "ground_state": {"method": "r²SCAN", "program": "our DFT code", "energy_above_hull_meV_per_atom": 0, "magnetic_order_without_4f_moments": "none"}, "notes_on_the_results": {"notes": ["In 10²¹ V/m², Vzz comes out as +3.04 (asymmetry 0.91) at Pr. That isn't given as a value, since the 4f electrons are frozen as a round shell, which leaves out their own gradient.", "By Löwdin's projections, Ge1's p orbital along the axis of Vzz holds 0.86 electrons, and the two across it 1.05 each on average; Ge2's p orbital along the axis of Vzz holds 1.13 electrons, and the two across it 0.93 each on average. These counts move charge from anions to cations, so they compare only between sites with like neighbours, and to about 0.03 electron. In our tests such counts followed large changes of a gradient, but not always those of about 10%.", "At Ni, a coarser mesh of k-points may change the gradient by up to a quarter, or by 0.04 × 10²¹ V/m² where it is small.", "Where the asymmetry is near 1, Vzz's sign and axis say little."]}, "run_times": {"this_property": ["Our DFT code, r²SCAN single point with electric field gradients, 2 runs (8 atoms): 13 s (1,200 k-points) and 22 s (2,700 k-points) on 16 vCPUs (AMD EPYC).", "Our DFT code, r²SCAN single point (8 atoms, 576 k-points): 27 s on 4 vCPUs (AMD EPYC).", "Together these used 11 vCPU-minutes."]}}